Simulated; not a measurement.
{"formula": "La3Pt4Zn7", "space_group": "C2/m", "property": "relaxed structure and formation energy", "method": {"name": "r²SCAN", "program": "our DFT code", "known_error": "On alloys and other crystals with few anions or none in our tests, it missed measured formation enthalpies by 0.05 eV per atom and volumes by 1.5% on average. Its competing phases and elements may have used any of our builds. Put on one zero, their energies agreed within 0.13 meV per atom in nine of ten, but about one magnetic run in fifty ended in another state."}, "notes": ["A learned potential took the relaxation's first steps, and DFT finished it. No distortion of lower symmetry was looked for, except any that an order of spins or orbitals brings, so the crystal may be unstable against one.", "The values with spin–orbit coupling rest on a further run, with no atom moved. All the others leave it out. In our tests on six compounds, our DFT code and VASP differed by 0.01 eV per atom on average in the coupling's effect on the formation energy.", "The hull is built from a list of measured and predicted phases of these elements, in the same method. Most of those were relaxed by a learned potential and then loosely by DFT, which in a few left the potential's cell as it was.", "In our tests the cohesive energies of 22 transition metals missed by 0.4 eV per atom on average, and a compound carries its elements' errors in proportion.", "The states at the Fermi level are averaged over about 0.1 eV.", "A label such as La1 counts that element's sites, in the structure's order.", "The formation energy is relative to double hcp La, fcc Pt and hcp Zn.", "Our list of phases has no other structure of this formula, so none was compared."], "values": {"formation_energy_eV_per_atom": -0.778, "energy_above_hull_meV_per_atom": 23, "cohesive_energy_eV_per_atom": 3.98, "band_gap_eV": 0.0, "states_at_fermi_level_per_eV_per_atom": 0.51, "unenhanced_sommerfeld_coefficient_mJ_per_K2_per_mol_of_atoms": 1.2, "density_g_per_cm3": 10.25, "volume_Å3_per_atom": 19.15, "magnetic_order": "none", "formation_energy_with_spin_orbit_eV_per_atom": -0.761, "band_gap_with_spin_orbit_eV": 0.0, "states_at_fermi_level_with_spin_orbit_per_eV_per_atom": 0.5, "dimensions_of_bonding": 3, "is_polar": false, "nearest_neighbours_Å": {"Pt–Zn": 2.57, "La–Pt": 3.0}, "neighbours": {"La1": "6 Pt (2 at 3.00 and 4 at 3.28 Å), 10 Zn (2 at 3.26, 4 at 3.43 and 4 at 3.57 Å) and 2 La at 3.91 Å", "La2": "4 Pt (2 at 3.06 and 2 at 3.13 Å), 10 Zn at 3.13 to 3.42 Å and 1 La at 3.91 Å [2 more Pt at 3.63 to 3.64 Å]", "Pt1": "6 Zn at 2.58 to 2.80 Å and 3 La (1 at 3.00 and 2 at 3.13 Å)", "Pt2": "5 Zn at 2.57 to 2.80 Å and 4 La (2 at 3.06 and 2 at 3.28 Å)", "Zn1": "2 Pt at 2.58 Å, 6 Zn (2 at 2.71 and 4 at 2.88 Å) and 4 La at 3.42 Å", "Zn2": "3 Pt (2 at 2.63 and 1 at 2.80 Å), 3 Zn (1 at 2.71 and 2 at 2.83 Å) and 4 La (2 at 3.18, 1 at 3.26 and 1 at 3.29 Å)", "Zn3": "4 Pt (2 at 2.62, 1 at 2.65 and 1 at 2.80 Å), 1 Zn at 2.72 Å and 5 La (2 at 3.13, 1 at 3.17 and 2 at 3.43 Å) [2 more Zn at 3.39 Å]", "Zn4": "3 Pt (1 at 2.57 and 2 at 2.69 Å), 5 Zn (1 at 2.72, 2 at 2.83 and 2 at 2.88 Å) and 4 La (1 at 3.16, 1 at 3.28 and 2 at 3.57 Å)"}, "lowest_mixture_of_other_formulas": [{"formula": "LaPt2Zn4", "space_group": "P4_2/mnm", "share_of_atoms": 0.554, "formation_energy_eV_per_atom": -0.74, "structure_is_from": "Alexandria"}, {"formula": "LaPtZn", "space_group": "Pnma", "share_of_atoms": 0.383, "formation_energy_eV_per_atom": -0.972, "structure_is_by_analogy": true}, {"formula": "La3Zn22", "space_group": "I4_1/amd", "share_of_atoms": 0.064, "formation_energy_eV_per_atom": -0.314, "structure_is_from": "the Materials Project"}], "energy_above_that_mixture_meV_per_atom": 23}, "structure": {"cell": {"a": 15.722, "b": 4.378, "c": 9.384, "beta": 123.89}, "sites": [["La", "2a", 0, 0, 0], ["La", "4i", 0.2992, 0, 0.2945], ["Pt", "4i", 0.1148, 0, 0.8307], ["Pt", "4i", 0.3403, 0, 0.7156], ["Zn", "2c", 0, 0, 0.5], ["Zn", "4i", 0.1406, 0, 0.4189], ["Zn", "4i", 0.3267, 0, 0.9844], ["Zn", "4i", 0.4967, 0, 0.696]], "relaxed_in": "r²SCAN", "before_relaxation": {"source": "a calculated one from the Alexandria database", "space_group": "C2/m", "cell": {"a": 15.812, "b": 4.411, "c": 9.47, "beta": 123.77}, "sites": [["La", "2a", 0, 0, 0], ["La", "4i", 0.2987, 0, 0.2935], ["Pt", "4i", 0.1157, 0, 0.8307], ["Pt", "4i", 0.3403, 0, 0.7182], ["Zn", "2c", 0, 0, 0.5], ["Zn", "4i", 0.1433, 0, 0.4203], ["Zn", "4i", 0.3265, 0, 0.9843], ["Zn", "4i", 0.4968, 0, 0.6963]]}}, "notes_on_the_results": {"notes": ["The relaxed crystal is itself among the listed phases, one from Alexandria.", "No lower state came from starting with parallel or opposed spins."]}, "run_times": {"relaxation_and_ground_state": ["The learned potential PET-MAD, first guess at the structure, which DFT may not use (14 atoms): 10 s on 4 vCPUs (AMD EPYC).", "Our DFT code, r²SCAN single point, 4 runs (14 atoms): from 18 s (135 k-points, light settings) to 46 s (144 k-points, light settings) on 4 vCPUs, summing to 1.9 min.", "Our DFT code, r²SCAN single point, 11 runs: from 8 s (14 atoms, 160 k-points, light settings) to 33 s (28 atoms, 72 k-points, spin-polarised, light settings) on 16 vCPUs (AMD EPYC), summing to 3.7 min.", "Our DFT code, r²SCAN relaxation (14 atoms, 135 k-points, 5 steps): 20 s on 16 vCPUs (AMD EPYC).", "Our DFT code, r²SCAN single point with band energies (14 atoms, 189 k-points, bands at 241 k-points): 27 s on 16 vCPUs (AMD EPYC).", "Our DFT code, r²SCAN single point with density of states (14 atoms, 81 k-points, 648-point k-mesh for the density of states): 20 s on 16 vCPUs (AMD EPYC).", "Our DFT code, r²SCAN+SOC single point with density of states (14 atoms, 81 k-points, 648-point k-mesh for the density of states): 56 s on 16 vCPUs (AMD EPYC).", "Together these used 1.7 vCPU-hours."]}}